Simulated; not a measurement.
{"formula": "Mn(IO3)2", "space_group": "P2_1", "property": "band gap", "method": {"name": "HSE06, without phonons or spin–orbit coupling, but for the values that name the coupling", "program": "dft", "known_error": "We have no test on such magnets, and in our tests on 44 magnetic insulators of 3d metals HSE06 missed the measured gap by 0.7 eV on average."}, "notes": ["HSE06's band edges were sought on its k-mesh, at points where the ground state's bands lie at or near their edges, and where its own levels pointed to a narrower gap. So a place that symmetry doesn't fix is usually taken from those bands, and is only rough.", "Excitations within a partly filled d shell can absorb light far below this gap.", "That is with the moments along c, and is only an estimate, since a magnet's band edges may be other states in the two methods.", "Coordinates of k are in the reciprocal axes of the conventional cell.", "The remaining notes are on the crystal's structure and ground state.", "r²SCAN can choose the wrong magnetic order, or give one to a crystal that really has none."], "caution": "The crystal's structure or ground state is in some doubt; see the notes after the results.", "values": {"band_gap_eV": 3.4, "gap_type": "indirect", "valence_top_at": "near k = (0.25, 0.25, −0.25)", "conduction_bottom_at": "near k = (0.37, 0, −0.01)", "least_direct_gap_eV": 3.45, "least_direct_gap_at": "near k = (0.37, 0.05, −0.01)", "band_gap_with_spin_orbit_eV": 3.36}, "structure": {"cell": {"a": 5.62, "b": 5.108, "c": 9.676, "beta": 90.3}, "sites": [["Mn", "2a", 0.233, 0, 0.2445], ["I", "2a", 0.2622, 0.5695, 0.5671], ["I", "2a", 0.268, 0.0857, 0.8992], ["O", "2a", 0.0102, 0.2337, 0.3787], ["O", "2a", 0.0937, 0.2836, 0.7787], ["O", "2a", 0.1542, 0.2139, 0.0616], ["O", "2a", 0.3356, 0.7772, 0.4204], ["O", "2a", 0.4535, 0.7681, 0.1072], ["O", "2a", 0.4635, 0.7237, 0.6914]], "relaxed_in": "r²SCAN", "starting_structure": "a calculated one from the Materials Project"}, "ground_state": {"method": "r²SCAN", "program": "dft", "energy_above_hull_meV_per_atom": 75, "band_gap_eV": 2.03, "band_gap_with_spin_orbit_eV": 2.0, "magnetic_order": "antiferromagnetic"}, "notes_on_the_results": {"notes": ["The gap with spin–orbit coupling is HSE06's, less the 0.04 eV that the coupling takes from the gap in r²SCAN on this structure.", "The remaining notes are on the crystal's structure and ground state.", "Learned potentials relaxed some other structures of this formula and put them higher, and DFT didn't calculate them, so one may still be lower."]}, "run_times": {"this_property": ["HSE06 single point with band energies (18 atoms, 32 k-points, bands at 10 k-points, spin-polarised): 1.8 min on 16 vCPUs (AMD EPYC)."]}}